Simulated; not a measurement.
{"formula": "CuTaF6", "space_group": "I4/m", "property": "band gap under pressure", "method": {"name": "r²SCAN, from cells of slightly less and more volume with the shape and atoms relaxed, at 0 K", "program": "dft", "known_error": "In our tests of r²SCAN on nine mostly stiff crystals without moments, the gap's dE/d ln V was on average 1.0 eV from the measured one and its dE/dP 7 meV per GPa, though a soft crystal's error per GPa can be many times that."}, "notes": ["The slopes leave out spin–orbit coupling, which can change them.", "The remaining notes are on the crystal's structure and ground state.", "r²SCAN puts Cu's and Ag's filled d levels too high, so such a compound's gap is typically 1 to 2 eV too narrow, and can close.", "With spin–orbit coupling a gap in r²SCAN is usually too narrow, so it needn't be nearer the real one than the gap without."], "caution": "Some of these results are doubtful; see the notes after them.", "values": {"gap_slope_with_pressure_meV_per_GPa": 3.8, "gap_slope_with_log_volume_eV": -0.09, "least_direct_gap_slope_with_log_volume_eV": -0.09, "hydrostatic_bulk_modulus_GPa": 24.5}, "structure": {"cell": {"a": 5.615, "c": 8.192}, "sites": [["Cu", "2a", 0, 0, 0], ["Ta", "2b", 0, 0, 0.5], ["F", "4e", 0, 0, 0.2666], ["F", "8h", 0.2072, 0.3252, 0]], "relaxed_in": "r²SCAN", "starting_structure": "a calculated one, made by putting other elements into a structure from the Materials Project or the Crystallography Open Database and relaxing it with the learned potential PET-OMat"}, "ground_state": {"method": "r²SCAN", "program": "dft", "energy_above_hull_meV_per_atom": 67, "band_gap_eV": 1.33, "band_gap_with_spin_orbit_eV": 1.17, "magnetic_order": "none"}, "notes_on_the_results": {"notes": ["With 2% less and more volume (steps of 0.02 in ln V), and the shape and atoms relaxed, the pressure changes by +0.54 and −0.44 GPa, which is a bulk modulus of 24.5 GPa. Each 1% of volume changes a by 0.36% and c by 0.28%.", "The r²SCAN gap changes by 0 meV when squeezed and by −3 meV when stretched, so dE/d ln V is −0.09 eV and dE/dP is 3.8 meV per GPa. The two sides differ, so that slope is rough.", "The gap stays direct, so the least direct gap has nearly the same slope.", "A small strain leads to a lower energy, so the structure may be unstable, and these results are for it with its symmetry kept.", "A slope of under 1 eV in the volume is within the method's error, so even its sign is unsure.", "The remaining notes are on the crystal's structure and ground state.", "The crystal's relaxation began in space group C2/m with 8 atoms in the primitive cell, and ended within 0.03 Å of the higher symmetry of space group I4/m."]}, "run_times": {"this_property": ["r²SCAN relaxation in a fixed cell, 9 runs (8 atoms, 300 k-points): from 6 s (1 step) to 11 s (4 steps) on 16 vCPUs, summing to 77 s.", "r²SCAN single point with band energies, 3 runs (8 atoms, 4×4×4 k-mesh): from 17 s (bands at 75 k-points) to 23 s (bands at 78 k-points) on 4 vCPUs (Intel Xeon), summing to 57 s.", "Together these used 24 vCPU-minutes."]}}